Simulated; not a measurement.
{"formula": "BaCoIn6", "space_group": "P4/mmm", "property": "relaxed structure and formation energy", "method": {"name": "r²SCAN", "program": "dft", "known_error": "On magnetic metals in our tests, it missed measured formation enthalpies by 0.08 eV per atom and volumes by 2% on average. Its competing phases and elements may have used any of our builds. Put on one zero, their energies agreed within 0.13 meV per atom in nine of ten, but about one magnetic run in fifty ended in another state."}, "notes": ["A learned potential took the relaxation's first steps, and DFT finished it. No distortion of lower symmetry was looked for, except any that an order of spins or orbitals brings, so the crystal may be unstable against one.", "The hull is built from a list of measured and predicted phases of these elements, in the same method. Most of those were relaxed by a learned potential and then loosely by DFT, which in a few left the potential's cell as it was.", "In our tests the cohesive energies of 22 transition metals missed by 0.4 eV per atom on average, and a compound carries its elements' errors in proportion.", "The states at the Fermi level are averaged over about 0.1 eV.", "A label such as In1 counts that element's sites, in the structure's order.", "Our list of phases has no other structure of this formula, so none was compared.", "r²SCAN puts the magnetic metals Cr, Fe and Co too low in energy beside many of their compounds, so one that has been made can seem unstable, most of all where that element is among its competing phases. In our tests, the formation energies of CoSb, Co₂P, Zr₂Co, HfCo₂, FeGe, FeSi and Cr₃Si lay about 0.1 to 0.2 eV per atom above measured ones, but those of Pt's alloys with Cr or Fe (CrPt₃, FePt, FePt₃ and Fe₃Pt) lay about as far below."], "caution": "Some of these results are doubtful; see the notes after them.", "structure": {"cell": {"a": 4.811, "c": 9.082}, "sites": [["Ba", "1a", 0, 0, 0], ["Co", "1b", 0, 0, 0.5], ["In", "2h", 0.5, 0.5, 0.1536], ["In", "4i", 0, 0.5, 0.3391]], "relaxed_in": "r²SCAN", "before_relaxation": {"source": "a guess, made by putting other elements into a known structure and scaling its cell", "space_group": "P4/mmm", "cell": {"a": 4.7, "c": 9.295}, "sites": [["Ba", "1a", 0, 0, 0], ["Co", "1b", 0, 0, 0.5], ["In", "2h", 0.5, 0.5, 0.1495], ["In", "4i", 0, 0.5, 0.3413]]}}, "values": {"formation_energy_eV_per_atom": -0.262, "energy_above_hull_meV_per_atom": 63, "cohesive_energy_eV_per_atom": 2.91, "band_gap_eV": 0.0, "states_at_fermi_level_per_eV_per_atom": 0.27, "unenhanced_sommerfeld_coefficient_mJ_per_K2_per_mol_of_atoms": 0.64, "density_g_per_cm3": 6.99, "volume_Å3_per_atom": 26.28, "magnetic_order": "antiferromagnetic", "kind_of_order_is_decided_in_this_method": true, "net_moment_μB_per_formula_unit": 0.0, "dimensions_of_bonding": 3, "is_polar": false, "nearest_neighbours_Å": {"In–In": 2.79, "Co–In": 2.81, "Ba–In": 3.68}, "neighbours": {"Ba": "16 In (8 at 3.68 and 8 at 3.91 Å)", "Co": "8 In at 2.81 Å [cube]", "In1": "5 In (1 at 2.79 and 4 at 2.94 Å) and 4 Ba at 3.68 Å", "In2": "2 Co at 2.81 Å, 7 In (1 at 2.92, 2 at 2.94 and 4 at 3.40 Å) and 2 Ba at 3.91 Å"}, "lowest_mixture_of_other_formulas": [{"formula": "BaIn4", "space_group": "I4/mmm", "share_of_atoms": 0.625, "formation_energy_eV_per_atom": -0.513, "structure_is_from": "the Materials Project"}, {"formula": "CoIn3", "space_group": "P4_2/mnm", "share_of_atoms": 0.333, "formation_energy_eV_per_atom": -0.011, "structure_is_from": "the Materials Project"}, {"formula": "Co", "share_of_atoms": 0.042}], "energy_above_that_mixture_meV_per_atom": 63}, "notes_on_the_results": {"notes": ["The formation energy is relative to bcc Ba, ferromagnetic fcc Co (lower in r²SCAN than its usual form) and tetragonal In.", "Only some starts reach its moments, and DFT often gives such a metal moments that the real one lacks, so this one's may not be real.", "Its electrons could fill whole bands, but these overlap the next by at least 0.88 eV."]}, "run_times": {"relaxation_and_ground_state": ["The learned potential PET-OMat, first guess at the structure, which DFT may not use (8 atoms): 8 s on 4 vCPUs (AMD EPYC).", "r²SCAN single point, 16 runs: from 6 s (8 atoms, 196 k-points, light settings) to 25 s (16 atoms, 72 k-points, spin-polarised, light settings) on 4 vCPUs (AMD EPYC), summing to 4.4 min.", "r²SCAN single point, 5 runs (spin-polarised): from 13 s (16 atoms, 96 k-points, light settings) to 30 s (32 atoms, 64 k-points, light settings) on 16 vCPUs (AMD EPYC), summing to 91 s.", "r²SCAN relaxation, 7 runs (spin-polarised): from 9 s (8 atoms, 192 k-points, 2 steps) to 49 s (32 atoms, 48 k-points, 6 steps) on 16 vCPUs (AMD EPYC), summing to 2.4 min.", "r²SCAN relaxation (8 atoms, 192 k-points, spin-polarised, 10 steps): 4.8 min on 16 vCPUs (AMD EPYC).", "r²SCAN single point (8 atoms, 400 k-points, spin-polarised): 90 s on 16 vCPUs (AMD EPYC).", "r²SCAN single point with band energies (16 atoms, 200 k-points, bands at 78 k-points, spin-polarised): 37 s on 16 vCPUs (AMD EPYC).", "Together these used 3.2 vCPU-hours."]}}